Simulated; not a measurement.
{"formula": "NiPdRhS4", "space_group": "Imma", "property": "magnetic ground state among collinear orders", "method": {"name": "r²SCAN", "program": "dft", "known_error": "On metals of V to Ni other than oxides and halides in our tests, it told rightly whether a magnet has a net moment or is an antiferromagnet in 82 of 96, made strong magnets' net moments 14% too large on average, and gave moments to 13 of 22 that have no magnetic order. Its competing phases and elements may have used any of our builds. Put on one zero, their energies agreed within 0.13 meV per atom in nine of ten, but about one magnetic run in fifty ended in another state."}, "values": {"magnetic_order": "none", "kind_of_order_is_decided_in_this_method": true, "net_moment_μB_per_formula_unit": 0.0}, "structure": {"cell": {"a": 6.865, "b": 6.941, "c": 9.794}, "sites": [["Ni", "4c", 0.25, 0.25, 0.25], ["Pd", "4e", 0, 0.25, 0.6256], ["Rh", "4a", 0, 0, 0], ["S", "8h", 0, 0.0288, 0.2404], ["S", "8i", 0.229, 0.25, 0.0175]], "relaxed_in": "r²SCAN", "starting_structure": "a calculated one from the Alexandria database"}, "ground_state": {"method": "r²SCAN", "program": "dft", "energy_above_hull_meV_per_atom": 39}, "notes_on_the_results": {"notes": ["No lower state came from starting with parallel or opposed spins."]}}